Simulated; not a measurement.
{"formula": "Rb3Cu2NiCl9", "space_group": "P-3m1", "property": "band gap", "method": {"name": "HSE06, without phonons or spin–orbit coupling", "program": "The DFT code, with its own PAW data", "known_error": "In our tests on 44 magnetic insulators of 3d metals, HSE06 missed the measured gap, mostly an edge of absorption, by 0.7 eV on average, and was usually too wide."}, "notes": ["HSE06 can hold up moments and open a false gap in a compound that is really a metal, as many with one d electron or a mixed valence are.", "The remaining notes are on the crystal's structure and ground state.", "r²SCAN+U can choose the wrong magnetic order, or give one to a crystal that really has none."], "caution": "The crystal's structure or ground state is in some doubt; see the notes after the results.", "values": {"band_gap_eV": 1.06, "gap_type": null, "least_direct_gap_eV": null, "sizes_of_the_largest_moments_within_atomic_spheres_μB": {"Ni": 1.66, "Cu": 0.67}}, "structure": {"cell": {"a": 6.883, "c": 8.414}, "sites": [["Rb", "1a", 0, 0, 0], ["Rb", "2d", "1/3", "2/3", 0.3344], ["Cu", "2d", "1/3", "2/3", 0.8357], ["Ni", "1b", 0, 0, 0.5], ["Cl", "3e", 0.5, 0, 0], ["Cl", "6i", 0.1658, 0.8342, 0.6661]], "relaxed_in": "r²SCAN+U (U = 2.4 eV on Ni)", "starting_structure": "a calculated one from the Alexandria database"}, "ground_state": {"method": "r²SCAN+U", "program": "dft", "energy_above_hull_meV_per_atom": null, "band_gap_eV": 0.0, "magnetic_order": "ferrimagnetic"}, "notes_on_the_results": {"notes": ["The band edges were sought over the whole zone, but the least direct gap wasn't.", "HSE06's state is the lowest that the DFT code found in a search among other orbitals, spin states and valences, in the ground state's cell and magnetic order.", "It lies 23 meV per atom below the state that HSE06 reaches without a search, which has no gap.", "Its electrons have less symmetry than the structure, which wasn't relaxed in that state.", "A distortion would probably widen the gap.", "The search can miss a lower state, and doesn't try orders of the charges or orbitals that need a larger cell.", "The gap is from a k-mesh of 64 points, and changes by under 1% on one of 216.", "The structure was relaxed as a metal's, since r²SCAN+U leaves it no gap.", "The remaining notes are on the crystal's structure and ground state.", "The ground state's Fermi level lies about 1.0 eV below a gap of about 1.0 eV, with 2 holes between them for every 15 atoms.", "The crystal comes out as a metal with its U, which suits insulators: a U favours moments, and an order of charges or orbitals that would open a gap can be missed."]}, "run_times": {"this_property": ["HSE06 single point (15 atoms, 4×4×4 k-mesh, spin-polarised): 65 s on 16 vCPUs (Intel Xeon).", "HSE06 search for a lower state of the electrons (15 atoms, 4×4×4 k-mesh, spin-polarised): 16 min on 16 vCPUs (Intel Xeon).", "HSE06 single point with a search for the band edges (15 atoms, 4×4×4 k-mesh, spin-polarised): 67 s on 16 vCPUs (Intel Xeon).", "HSE06 single point with a search for the band edges, on a denser k-mesh (15 atoms, 6×6×6 k-mesh, spin-polarised): 3.2 min on 16 vCPUs (Intel Xeon).", "Together these used 5.7 vCPU-hours."]}}